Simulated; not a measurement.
{"formula": "Nb2AlC", "space_group": "P6_3/mmc", "property": "the optical frequencies, with the atoms that move in each", "method": {"name": "lattice dynamics at Γ, starting from the crystal as relaxed in vdW-DF-cx", "program": "VASP 6.6.1", "run_in": "vdW-DF-cx", "as_run": ["VASP calculated the vibrations at Γ from displacements in vdW-DF-cx, for the relaxed crystal."], "in_general": "The harmonic frequencies at the zone centre of the primitive cell are calculated in the ground state's own method and magnetic order, for a metal or an insulator. They leave out the longitudinal shift, anharmonicity and the rest of the zone, so they can't show that a crystal is stable. Against 15 or more crystals' measurements, r²SCAN's and HSE06's highest frequency was typically 2 or 3% off, more if soft. Our DFT code gives the force constants, or VASP the forces on displaced atoms, from which our own scripts take them. The scripts impose the crystal's symmetry and the acoustic sum rule, and find the modes."}, "notes": ["VASP calculated the vibrations at Γ from displacements in vdW-DF-cx, for the relaxed crystal."], "structure": {"cell": {"a": 3.095, "c": 13.89}, "sites": [["Nb", "4f", "1/3", "2/3", 0.5894], ["Al", "2c", "1/3", "2/3", 0.25], ["C", "2a", 0, 0, 0]], "relaxed_in": "vdW-DF-cx", "starting_structure": "a calculated one from the Materials Project"}, "values": {"lowest_optical_vibration_at_Γ_in_cm⁻¹": 84, "highest_vibration_at_Γ_without_the_longitudinal_shift_in_cm⁻¹": 649}, "notes_on_the_results": {"notes": ["Optical vibrations at Γ in cm⁻¹, each with the element that has the largest share of its kinetic energy: 84 (×2, 94% Nb), 125 (94% Nb), 148 (×2, 53% Al), 181 (×2, 100% Nb), 184 (×2, 88% Al), 198 (×2, 53% Nb), 218 (78% Nb), 253 (100% Nb), 344 (78% Al), 351 (88% Al), 631 (94% C), 633 (94% C), 648 (×2, 94% C), 649 (×2, 94% C).", "Each element's frequency in cm⁻¹, if one of its atoms moved in every primitive cell, all in step, with the other atoms held, as a root mean square over sites and directions: Nb 193, Al 235 and C 625. That leaves out the forces between an atom and its own copies, the nearest 3.1 Å away, so an atom that moved alone could be far faster. The root mean square of all the frequencies at Γ, with the three acoustic ones as zero, is 361 cm⁻¹."]}, "run_times": {"this_calculation": ["VASP, vdW-DF-cx forces in one displaced cell for Γ phonons, 5 runs (8 atoms, 1,024 k-points): 2.5 to 6.1 min each on 16 vCPUs, summing to 25 min."]}}